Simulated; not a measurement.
{"formula": "CaIn8Bi6", "space_group": "R-3", "property": "plasma frequency and Fermi velocity", "method": {"name": "r²SCAN+rVV10", "program": "The DFT code and BoltzTraP2 26.3.1", "known_error": "In our tests on 28 metals, its plasma frequencies missed the measured ones by 13% in the median and were mostly too high, most of all in the magnets Fe and FeSn, at 1.7 and 2.6 times the measured."}, "notes": ["BoltzTraP2 interpolated the bands from 4512 irreducible k-points. The sums over the Fermi surface are at 300 K, without spin–orbit coupling. The plasma frequency is Drude's, unscreened. All electrons are taken to have one mean free path λ, which isn't calculated. Correlations that make electrons heavier are left out."], "structure": {"cell": {"a": 8.835, "c": 21.39}, "sites": [["Ca", "3a", 0, 0, 0], ["In", "6c", 0, 0, 0.3337], ["In", "18f", 0.0012, 0.3245, 0.1175], ["Bi", "18f", 0.0001, 0.341, 0.9277]], "relaxed_in": "r²SCAN+rVV10", "starting_structure": "a calculated one from the Alexandria database"}, "values": {"plasma_frequency_eV": 3.13, "rms_fermi_velocity_1e5_m_per_s": 5.45, "resistivity_times_mean_free_path_1e-16_ohm_m2": 29.0, "lowest_plasma_frequency_eV": 2.49, "highest_plasma_frequency_eV": 3.4, "resistivity_times_mean_free_path_along_best_axis_1e-16_ohm_m2": 25.3, "resistivity_times_mean_free_path_along_worst_axis_1e-16_ohm_m2": 41.2}, "ground_state": {"method": "r²SCAN+rVV10", "program": "dft", "energy_above_hull_meV_per_atom": 69, "magnetic_order": "none"}, "notes_on_the_results": {"notes": ["The plasma frequency is 3.40 eV in the ab plane and 2.49 along c, with a root mean square of 3.13. On their own k-mesh, these sums have 0.41 states per eV and atom at the Fermi level.", "The resistivity times λ is 25.3 × 10⁻¹⁶ Ω m² in the ab plane and 41.2 along c, with a harmonic mean of 29.0."]}, "run_times": {"this_property": ["r²SCAN+rVV10 single point with band energies, 13 runs (15 atoms, 98 k-points): from 17 s (bands at 30 k-points) to 4.5 min (bands at 1,504 k-points) on 16 vCPUs, summing to 16 min.", "BoltzTraP2, band interpolation and Boltzmann transport, 5 runs (15 atoms, 5 bands): from 3 s (30 irreducible k-points) to 16 s (1,551 irreducible k-points) on 4 vCPUs (AMD EPYC), summing to 33 s.", "BoltzTraP2, band interpolation and Boltzmann transport (15 atoms, 5 bands, 4,512 irreducible k-points): 84 s on 32 vCPUs (AMD EPYC).", "Together these used 5.0 vCPU-hours."]}}